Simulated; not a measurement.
{"formula": "Pa2N2S", "space_group": "P-3m1", "property": "refractive index and optical absorption", "method": {"name": "r²SCAN by independent particles, moved to HSE06's gap, without excitons, local fields, phonons or spin–orbit coupling", "program": "dft", "known_error": "In our test on PbTe, whose gap spin–orbit coupling nearly closes, this method falsely made it a solar cell of 28% efficiency."}, "notes": ["In a magnet one shift for all transitions is crude, and those within an ion's own shell, which colour many such crystals, are missing. With Pa, spin–orbit coupling could lower the edge by anything from almost nothing to about 1.2 eV, and no value from this spectrum is corrected for that. If p, d or f levels of Pa form a band edge, spin–orbit coupling mixes them, which can brighten a weak or forbidden transition, though not one that parity forbids. r²SCAN misplaces the f levels of Pa, so the transitions from or to them are unreliable.", "Spin–orbit coupling, which is left out, may change the gap and this spectrum.", "The onsets share the error of HSE06's gap. We have no test on such magnets, and in our tests on 44 magnetic insulators of 3d metals HSE06 missed the measured gap by 0.7 eV on average.", "Coordinates of k are in the reciprocal axes of the conventional cell.", "The remaining notes are on the crystal's structure and ground state.", "Few compounds of Pa have been made, so a missing competing phase is likelier than usual.", "r²SCAN can choose the wrong magnetic order, or give one to a crystal that really has none."], "caution": "Some of these results are doubtful; see the notes after them.", "values": {"refractive_index_at_long_wavelengths": 6.8, "electronic_permittivity": 46.2, "refractive_index_at_589_nm": 2.8, "refractive_index_at_589_nm_by_polarisation": {"across c": 2.93, "along c": 2.49}, "birefringence_at_long_wavelengths": 0.749, "birefringence_at_589_nm": 0.442, "abbe_number": null, "onset_of_direct_absorption_at_1_per_μm_eV": 0.3, "onset_above_band_gap_eV": 0.0, "onset_of_direct_absorption_at_10_per_μm_eV": 0.36, "direct_absorption_at_589_nm_per_μm": 16, "efficiency_of_an_ideal_solar_cell_0.5_μm_thick_by_direct_absorption_percent": 5.1}, "structure": {"cell": {"a": 3.851, "c": 6.684}, "sites": [["Pa", "2d", "1/3", "2/3", 0.2856], ["N", "2d", "1/3", "2/3", 0.6256], ["S", "1a", 0, 0, 0]], "relaxed_in": "r²SCAN", "starting_structure": "a calculated one from the Open Quantum Materials Database"}, "ground_state": {"method": "r²SCAN", "program": "dft", "energy_above_hull_meV_per_atom": 0, "magnetic_order": "antiferromagnetic"}, "notes_on_the_results": {"notes": ["Spin–orbit coupling takes much of r²SCAN's gap, so this spectrum, which lacks it, may be far from the real one.", "Every transition is moved up by 0.02 eV, which makes the least direct gap 0.30 eV, as in HSE06. That is also its band gap.", "The transition across r²SCAN's least direct gap, at a point near k = (0.42, 0.17, 0.5), is weak: its Kane energy 2|p|²/m is 0.19 eV, as a mean over polarisations (0.16 across c and 0.24 along c). No transition at that point up to 3.0 eV higher has a mean Kane energy of 1 eV. But absorption is strong just above that gap, so the transition across the least direct gap doesn't describe the edge.", "Up to 7 eV, the mean ε₂, smoothed by 0.1 eV, has peaks of 54 at 0.5 eV, 5.2 at 2.5 eV and 10 at 3.9 eV.", "Light of 589 nm lies above the direct gap, so the index there is the real part of a complex one, which we haven't tested and which can change fast with the wavelength. The mean index rises by 0.7670 from 656 to 486 nm, for an Abbe number of 2.4, which doesn't count, since the crystal absorbs at or near those wavelengths.", "Sunlight (AM1.5G) offers 69.0 mA/cm² above the band gap of 0.30 eV, of which a film 500 nm thick on a mirror, with no reflection at its front, absorbs 69.0. With only the radiative loss of a perfect absorber with that gap, a film's efficiency would be 5.1%.", "The remaining notes are on the crystal's structure and ground state.", "In r²SCAN, a gap as narrow as this crystal's is often half the real one, or less."]}, "run_times": {"this_property": ["HSE06 single point with band energies, 4 runs (5 atoms, 81 k-points, spin-polarised): from 1.9 min (bands at 7 k-points) to 2.9 min (bands at 5 k-points) on 16 vCPUs (Intel Xeon), summing to 9.2 min.", "PBEsol+U single point, 2 runs (5 atoms, 36 k-points, spin-polarised): 7 to 8 s each on 4 vCPUs (Intel Xeon).", "PBEsol+U search for the lowest filling of the orbitals (5 atoms, 36 k-points, spin-polarised, light settings): 8 s on 4 vCPUs (Intel Xeon).", "r²SCAN single point with independent-particle optics, 2 runs (5 atoms, 576 k-points, spin-polarised): 81 s (1 k-point for the optics, 31 empty bands) and 21 min (42 empty bands, k·p interpolation between the k-points) on 4 vCPUs (Intel Xeon).", "Together these used 4.0 vCPU-hours."]}}